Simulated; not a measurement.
{"formula": "Tl2HfCl4F2", "space_group": "C2/m", "property": "refractive index and optical absorption", "method": {"name": "r²SCAN+rVV10 by independent particles, moved to HSE06's gap, without excitons, local fields, phonons or spin–orbit coupling", "program": "dft", "known_error": "In our tests on three crystals of molecules or rare-gas atoms the refractive index was 6 to 9% too high, partly because their relaxed cells are denser than the measured ones."}, "notes": ["The onsets rest on HSE06's gap, which is too narrow in such crystals, and leave out excitons, which lower a real edge and so take back much of that error, or reverse it. In our two tests, that gap lay 0.3 and 0.4 eV above the measured edge of absorption.", "In our tests on five halides of Tl or Pb, HSE06's gap with the coupling was 0.4 to 1.0 eV narrower than the measured one.", "Coordinates of k are in the reciprocal axes of the conventional cell.", "The remaining notes are on the crystal's structure and ground state.", "In a crystal of molecules, the gap in r²SCAN+rVV10 was typically 35 to 45% narrower than by G₀W₀ in our tests."], "caution": "Some of these results are doubtful; see the notes after them.", "structure": {"cell": {"a": 11.079, "b": 7.069, "c": 5.515, "beta": 100.35}, "sites": [["Tl", "4i", 0.3297, 0, 0.6818], ["Hf", "2a", 0, 0, 0], ["Cl", "8j", 0.1022, 0.2495, 0.7973], ["F", "4i", 0.1401, 0, 0.2761]], "relaxed_in": "r²SCAN+rVV10", "starting_structure": "a calculated one from the Alexandria database"}, "values": {"refractive_index_at_long_wavelengths": 1.94, "electronic_permittivity": 3.76, "refractive_index_at_589_nm": 1.98, "refractive_index_at_589_nm_by_polarisation": {"at 44° from c": 1.9, "along b": 2.0, "at 33° from a": 2.05}, "birefringence_at_long_wavelengths": 0.133, "birefringence_at_589_nm": 0.152, "abbe_number": 29, "onset_of_direct_absorption_at_1_per_μm_eV": 5.23, "onset_above_band_gap_eV": 0.27, "onset_of_direct_absorption_at_10_per_μm_eV": 5.27, "direct_absorption_at_589_nm_per_μm": 0, "efficiency_of_an_ideal_solar_cell_0.5_μm_thick_by_direct_absorption_percent": 0.0}, "ground_state": {"method": "r²SCAN+rVV10", "program": "dft", "energy_above_hull_meV_per_atom": 45, "magnetic_order": "none"}, "notes_on_the_results": {"notes": ["Every transition is moved up by 0.75 eV, which makes the least direct gap 5.23 eV, as in HSE06. The band gap in HSE06 is 4.95 eV, and without phonons nothing is absorbed between the two.", "The transition across r²SCAN+rVV10's least direct gap, at the zone-boundary point k = (1, 0, 0), is allowed: its Kane energy 2|p|²/m is 1.19 eV, as a mean over polarisations.", "The polarisations' onsets lie close together: their spread, from where one reaches 1 per μm to where all do, is 0.03 eV.", "Up to 12 eV, the mean ε₂, smoothed by 0.1 eV, has peaks of 6.8 at 7.7 eV and 2.4 at 11.6 eV.", "Spin–orbit coupling, which is left out, narrows the least direct gap by 0.19 eV, and may move the onsets by as much."]}, "run_times": {"this_property": ["HSE06 single point with band energies (9 atoms, 36 k-points, bands at 5 k-points): 25 s on 16 vCPUs (Intel Xeon).", "r²SCAN+rVV10 single point with independent-particle optics (9 atoms, 80 k-points, 92 bands, k·p interpolation between the k-points): 50 s on 4 vCPUs (Intel Xeon).", "r²SCAN+rVV10 single point with independent-particle optics (9 atoms, 80 k-points, 1 k-point for the optics, 26 empty bands): 55 s on 4 vCPUs (Intel Xeon).", "Together these used 14 vCPU-minutes."]}}